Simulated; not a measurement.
{"property": "hyperfine couplings of a paramagnetic defect, as ESR and ENDOR would see them", "host": "4H-SiC", "formula": "SiC", "defect": "Cd on a site of Si", "symbol": "Cd_Si", "charge": -1, "spin_S": "1/2", "lies_on": "the hexagonal site of Si", "method": "Every coupling is calculated by DFT, and not measured, in the plane-wave PAW program VASP 6.6.1 (a patched build), with the tensors as in Szász, Hornos, Marsman and Gali (Phys. Rev. B 88, 075202). Each is under its method's name: the screened hybrid HSE06; DD-PBE0, an unscreened hybrid with a share of 1/ε∞ = 0.151 of exact exchange (with ε∞ from r²SCAN in our DFT code); the meta-GGA r²SCAN; or the GGA PBEsol. With less exact exchange a trapped carrier tends to spread further. The cell has 160 sites, on r²SCAN's lattice from our DFT code, with the Γ point alone, a cutoff of 400 eV and the PAW files C, Cd_GW and Si_GW. The starting structure and the spin came from an earlier search over sites, shapes and spins, in r²SCAN and HSE06 in our DFT code. HSE06 relaxed it at that spin, aiming at forces under 0.05 eV/Å. Each method was then made self-consistent at that one structure and spin, from HSE06's orbitals. To show the one k-point's error, which is probably smaller in the hybrids, PBEsol was also run on a 2×2×2 Monkhorst–Pack mesh. The contact term includes VASP's perturbative term for the core's polarisation at C, which VASP finds with a GGA's potential in every method. It leaves out the frozen core's polarisation at Cd and Si. The calculation is scalar-relativistic, with no spin–orbit coupling, and so has no g shift and no orbital term. It has no vibrations either. Nuclear spins, moments and abundances are from EasySpin's table, after Stone (IAEA INDC(NDS)-0658 and 0650).", "lab_check": "For nuclei other than transition-metal guests' own, the method passed its check against 73 measured couplings of 45 centres: HSE06's median error in a coupling's size was 7%, with 65 within 30%. DD-PBE0's was 7%, r²SCAN's 10% and PBEsol's 19%. HSE06's median error in 16 measured quadrupole couplings' sizes was 8%, and 58 of 71 centres had the point group of their source's model. Signs weren't checked, and many of the measured values were read from abstracts or from others' tables. Another 8 measured centres have no finished calculation.", "known_error": "In tests in HSE06 on a few centres, the largest coupling of the atom with the most spin changed by up to 7% in a cell twice as large (5 centres, in SiC, AlN, Si₃N₄ and HfO₂), by up to 3% with a higher cutoff and finer grids (9 centres), and by under 1% when relaxed further (10). In the first two of those tests, weaker couplings changed by up to 11% and 6%. All of those were at the Γ point. For five more centres in smaller cells of InGaZnO₄, In₂O₃ and ZnO, three of them at a mean-value point, the higher cutoff and finer grids changed none by over 4%. In narrower gaps the spin reaches further, and the errors are larger: for Se⁺ in Si, in PBEsol, 512 sites on a mesh changed the nearest Si's coupling by about 20%, and a weaker one by over a factor of two. Each PAW file was tested on a few small radicals or free ions, against all-electron X2C in PySCF in the same functional, with the coupling's operator by our own code. Each isotope below has VASP's error in a for the worst test with s-like spin, and for the worst with pure p or d spin, whose a comes from polarisation alone, where there was such a test. Those errors are percentages of the all-electron HSE06 value, and a positive one lies on the side away from zero. With p or d spin, much of r²SCAN's and PBEsol's difference from HSE06 in a is this error in the core's treatment, so b and the atoms' spins compare the functionals more fairly. The field gradients weren't tested in that way. Quadrupole couplings of B, Zn, Ga, Ge and In may be somewhat off. Searching 47 defects again, with three times the random moves, found a state that was over 0.1 eV lower at 5 of their 154 stable charges (3%), all in oxides.", "definitions": "Couplings are for H = S·A·I, with the state's whole spin S, and include the sign of the isotope's magnetic moment. The isotropic part a is the contact term. The axial part b is half of the dipolar principal value of largest size, so an axial tensor has a + 2b along its axis and a − b across it. At g = 2, 28.0 MHz splits a line by 1 mT. Vzz is the electric field gradient's principal value of largest size, and η is |Vxx − Vyy|/|Vzz|. In the methods other than HSE06, b and Vzz are from the principal values whose axes lie nearest to HSE06's. An atom's spin is the net spin, in electrons, of all the space that is nearer to it than to any other atom, so a vacancy's is shared among its neighbours. The parts by angular momentum are those within its PAW sphere, which misses much of a diffuse orbital and can take in some of a neighbour's. Places are in Å from the defect's middle. They and the axes are in the Cartesian frame of the primitive cell below. A small v is a vacancy.", "notes": ["In HSE06, DD-PBE0, r²SCAN, PBEsol and PBEsol on the mesh the spin has clearly less symmetry than the point group given, so the values there are means over unlike nuclei or directions."], "structure_in_HSE06": {"in_words": "One Cd lies on a 4-fold site of Si, with 4 C at 2.13 to 2.22 Å.", "atoms_as_element_x_y_z_spin": ["Cd 0.00 0.00 0.00 0.08", "C -1.75 -0.97 -0.74 0.08", "C 0.01 0.04 2.14 0.02", "C 1.77 -0.95 -0.75 0.08", "C 0.02 2.08 -0.76 0.45"]}, "spin_on_all_atoms_by_element": {"HSE06": {"C": 0.89, "Cd": 0.08, "Si": 0.04}, "DD-PBE0": {"C": 0.87, "Cd": 0.08, "Si": 0.05}, "r²SCAN": {"C": 0.89, "Cd": 0.08, "Si": 0.04}, "PBEsol": {"C": 0.84, "Cd": 0.08, "Si": 0.08}, "PBEsol on the mesh": {"C": 0.83, "Cd": 0.08, "Si": 0.08}}, "isotopes": {"¹¹¹Cd": {"I": "1/2", "γ/2π_MHz/T": -9.069, "natural_abundance_percent": 12.8, "tests_on_radicals": {"with s-like spin": {"all_electron_a_in_HSE06_MHz": -3658, "VASP's_error_percent": {"HSE06": -2, "r²SCAN": -4, "PBEsol": 2}}, "VASP's_error_in_b_in_HSE06_percent": 3}}, "¹³C": {"I": "1/2", "γ/2π_MHz/T": 10.708, "natural_abundance_percent": 1.07, "tests_on_radicals": {"with s-like spin": {"all_electron_a_in_HSE06_MHz": 288, "VASP's_error_percent": {"HSE06": 1, "r²SCAN": 9, "PBEsol": 5}}, "with pure p spin": {"all_electron_a_in_HSE06_MHz": 83.2, "VASP's_error_percent": {"HSE06": 5, "r²SCAN": 40, "PBEsol": 19}}, "VASP's_error_in_b_in_HSE06_percent": 3}}, "²⁹Si": {"I": "1/2", "γ/2π_MHz/T": -8.465, "natural_abundance_percent": 4.6832, "tests_on_radicals": {"with s-like spin": {"all_electron_a_in_HSE06_MHz": -416, "VASP's_error_percent": {"HSE06": 1, "r²SCAN": -5, "PBEsol": 2}}, "with pure p spin": {"all_electron_a_in_HSE06_MHz": -145, "VASP's_error_percent": {"HSE06": 3, "r²SCAN": -15, "PBEsol": 8}}, "VASP's_error_in_b_in_HSE06_percent": -1}}}, "about_the_shells": "No symmetry was imposed on the runs. The approximate point group has those of the crystal's operations that keep the nearby atoms within 0.07 Å (0.2 Å in a flexible network, if its bonds match), and the main spins and their couplings within 15%, in HSE06 or on a mesh if one was run. Spins and tensors are averaged over it, since the supercell and its k-point often have less symmetry than the defect. Where they split like nuclei by more than that, the group found is too low. A shell is the nuclei of one element that lie about as far from the defect's middle and whose principal values match within about 5% of the largest, by symmetry or by chance. Its values are their mean, and its place, neighbours and axis are those of one of them. Only the defect's own atoms, those with the most spin and the most strongly coupled are given, and none that lies nearly as close to the defect's image in the next cell. The values are for one frozen structure, whose spin can be gathered on fewer atoms than ESR finds. A real centre that hops or tunnels between like distortions shows their average, and one on another of the host's sites may differ. This centre's point group is instead that of a tighter relaxation in our DFT code. Its atoms' places here fit that group too, but its main spins or their tensors depart from it by over 15%, so their means are rougher than usual.", "approximate_point_group": "Cs", "shells": [{"nucleus": "¹¹¹Cd", "count": 1, "role": "the defect's own", "place_Å": "0.00 0.00 0.00", "from_the_nearest_atom_with_the_most_spin_Å": 2.22, "neighbours": "4 C at 2.13 to 2.22 Å", "spin_on_each_atom": {"HSE06": 0.076, "DD-PBE0": 0.078, "r²SCAN": 0.076, "PBEsol": 0.08, "PBEsol on the mesh": 0.083}, "spin_in_its_sphere_in_HSE06": {"s": -0.009, "p": 0.061, "d": 0.036, "f": 0.003}, "isotropic_a_MHz": {"HSE06": 285, "DD-PBE0": 236, "r²SCAN": 246, "PBEsol": 112, "PBEsol on the mesh": 108}, "axial_b_MHz": {"HSE06": -71.1, "DD-PBE0": -66.9, "r²SCAN": -66.9, "PBEsol": -57.9, "PBEsol on the mesh": -56.2}, "principal_values_in_HSE06_MHz": [367, 345, 143], "axis_of_b_in_HSE06": "0.00 0.98 -0.20"}, {"nucleus": "¹³C", "count": 1, "role": "the one with the most spin in HSE06", "place_Å": "0.02 2.08 -0.76", "neighbours": "3 Si at 1.84 to 1.85 Å and 1 Cd at 2.22 Å", "spin_on_each_atom": {"HSE06": 0.449, "DD-PBE0": 0.408, "r²SCAN": 0.421, "PBEsol": 0.326, "PBEsol on the mesh": 0.322}, "spin_in_its_sphere_in_HSE06": {"s": 0.014, "p": 0.243}, "isotropic_a_MHz": {"HSE06": 42.4, "DD-PBE0": 34.9, "r²SCAN": 67.8, "PBEsol": 25.1, "PBEsol on the mesh": 24.8}, "core's_part_of_a_in_HSE06_MHz": -50.2, "axial_b_MHz": {"HSE06": 42.5, "DD-PBE0": 38.8, "r²SCAN": 41.4, "PBEsol": 30.3, "PBEsol on the mesh": 30.1}, "principal_values_in_HSE06_MHz": [127, -0.7, 0.49], "axis_of_b_in_HSE06": "0.00 0.96 -0.27"}, {"nucleus": "²⁹Si", "count": 2, "place_Å": "-1.55 2.71 -0.01", "from_the_nearest_atom_with_the_most_spin_Å": 1.85, "neighbours": "4 C at 1.85 to 1.89 Å", "spin_on_each_atom": {"HSE06": 0.005, "DD-PBE0": 0.007, "r²SCAN": 0.004, "PBEsol": 0.01, "PBEsol on the mesh": 0.01}, "spin_in_its_sphere_in_HSE06": {"s": -0.003, "p": -0.005, "d": 0.009}, "isotropic_a_MHz": {"HSE06": 26.4, "DD-PBE0": 22.7, "r²SCAN": 23.5, "PBEsol": 15.4, "PBEsol on the mesh": 13.2}, "axial_b_MHz": {"HSE06": 0.49, "DD-PBE0": 0.43, "r²SCAN": 0.57, "PBEsol": 0.29, "PBEsol on the mesh": 0.1}, "principal_values_in_HSE06_MHz": [27.3, 26.3, 25.4]}, {"nucleus": "¹³C", "count": 2, "place_Å": "-1.75 -0.97 -0.74", "from_the_nearest_atom_with_the_most_spin_Å": 3.53, "neighbours": "3 Si at 1.81 to 1.82 Å and 1 Cd at 2.13 Å", "spin_on_each_atom": {"HSE06": 0.085, "DD-PBE0": 0.09, "r²SCAN": 0.087, "PBEsol": 0.093, "PBEsol on the mesh": 0.085}, "spin_in_its_sphere_in_HSE06": {"s": 0.003, "p": 0.048}, "isotropic_a_MHz": {"HSE06": 6.74, "DD-PBE0": 5.86, "r²SCAN": 10.8, "PBEsol": 5.2, "PBEsol on the mesh": 5.0}, "core's_part_of_a_in_HSE06_MHz": -10.0, "axial_b_MHz": {"HSE06": 8.53, "DD-PBE0": 8.9, "r²SCAN": 8.78, "PBEsol": 8.66, "PBEsol on the mesh": 7.58}, "principal_values_in_HSE06_MHz": [23.8, -2.19, -1.4], "axis_of_b_in_HSE06": "0.62 0.77 0.13"}, {"nucleus": "¹³C", "count": 2, "place_Å": "-1.54 4.49 -0.65", "from_the_nearest_atom_with_the_most_spin_Å": 2.87, "neighbours": "4 Si at 1.88 to 1.89 Å", "spin_on_each_atom": {"HSE06": 0.053, "DD-PBE0": 0.053, "r²SCAN": 0.054, "PBEsol": 0.054, "PBEsol on the mesh": 0.047}, "spin_in_its_sphere_in_HSE06": {"s": 0.003, "p": 0.033}, "isotropic_a_MHz": {"HSE06": 11.6, "DD-PBE0": 10.1, "r²SCAN": 15.0, "PBEsol": 8.27, "PBEsol on the mesh": 10.3}, "core's_part_of_a_in_HSE06_MHz": -6.71, "axial_b_MHz": {"HSE06": 6.08, "DD-PBE0": 6.07, "r²SCAN": 6.25, "PBEsol": 5.91, "PBEsol on the mesh": 5.01}, "principal_values_in_HSE06_MHz": [23.7, 5.67, 5.37], "axis_of_b_in_HSE06": "-0.30 0.95 -0.12"}, {"nucleus": "²⁹Si", "count": 1, "place_Å": "0.01 1.83 -2.59", "from_the_nearest_atom_with_the_most_spin_Å": 1.84, "neighbours": "4 C at 1.84 to 1.89 Å", "spin_on_each_atom": {"HSE06": 0.002, "DD-PBE0": 0.003, "r²SCAN": 0.001, "PBEsol": 0.005, "PBEsol on the mesh": 0.006}, "spin_in_its_sphere_in_HSE06": {"s": -0.003, "p": -0.007, "d": 0.008}, "isotropic_a_MHz": {"HSE06": 22.9, "DD-PBE0": 19.6, "r²SCAN": 20.8, "PBEsol": 13.7, "PBEsol on the mesh": 13.6}, "axial_b_MHz": {"HSE06": -0.3, "DD-PBE0": -0.2, "r²SCAN": -0.27, "PBEsol": -0.01, "PBEsol on the mesh": 0.05}, "principal_values_in_HSE06_MHz": [23.2, 23.1, 22.3], "axis_of_b_in_HSE06": "1.00 0.00 0.00"}, {"nucleus": "¹³C", "count": 1, "place_Å": "0.01 3.61 -3.20", "from_the_nearest_atom_with_the_most_spin_Å": 2.87, "neighbours": "4 Si at 1.88 to 1.89 Å", "spin_on_each_atom": {"HSE06": 0.033, "DD-PBE0": 0.032, "r²SCAN": 0.034, "PBEsol": 0.031, "PBEsol on the mesh": 0.035}, "spin_in_its_sphere_in_HSE06": {"s": 0.002, "p": 0.019}, "isotropic_a_MHz": {"HSE06": 9.62, "DD-PBE0": 8.24, "r²SCAN": 11.1, "PBEsol": 6.21, "PBEsol on the mesh": 6.83}, "core's_part_of_a_in_HSE06_MHz": -3.84, "axial_b_MHz": {"HSE06": 3.67, "DD-PBE0": 3.56, "r²SCAN": 3.78, "PBEsol": 3.35, "PBEsol on the mesh": 3.73}, "principal_values_in_HSE06_MHz": [17.0, 6.09, 5.8], "axis_of_b_in_HSE06": "0.00 0.83 -0.56"}, {"nucleus": "¹³C", "count": 2, "place_Å": "3.10 -3.54 -0.65", "from_the_nearest_atom_with_the_most_spin_Å": 6.41, "neighbours": "4 Si at 1.87 to 1.89 Å", "spin_on_each_atom": {"HSE06": 0.026, "DD-PBE0": 0.028, "r²SCAN": 0.028, "PBEsol": 0.032, "PBEsol on the mesh": 0.026}, "spin_in_its_sphere_in_HSE06": {"s": 0.001, "p": 0.017}, "isotropic_a_MHz": {"PBEsol": 4.2, "PBEsol on the mesh": 6.59}, "core's_part_of_a_in_HSE06_MHz": -3.43, "axial_b_MHz": {"HSE06": 3.09, "DD-PBE0": 3.32, "r²SCAN": 3.34, "PBEsol": 3.59, "PBEsol on the mesh": 2.74}, "principal_values_in_HSE06_MHz": [10.8, 1.51, 1.47], "axis_of_b_in_HSE06": "-0.59 0.81 0.07"}], "agreement_between_methods": {"about": "Each is against HSE06. The overlap is 1 − Σ|s − s′|/Σ(|s| + |s′|) over all atoms, and is 1 where their spins are the same. The counts and the mean are over the shells above that have a principal value of 5 MHz or more in HSE06, and the mean is of the changes' sizes, in the principal value whose axis lies nearest to that of HSE06's largest.", "DD-PBE0": {"overlap_of_the_atoms'_spins": 0.96, "shells_with_the_same_sign_of_a": "8 of 8", "same_strongest_shell": true, "mean_change_in_the_largest_principal_value_percent": 9}, "r²SCAN": {"overlap_of_the_atoms'_spins": 0.97, "shells_with_the_same_sign_of_a": "8 of 8", "same_strongest_shell": true, "mean_change_in_the_largest_principal_value_percent": 16}, "PBEsol": {"overlap_of_the_atoms'_spins": 0.88, "shells_with_the_same_sign_of_a": "8 of 8", "same_strongest_shell": true, "mean_change_in_the_largest_principal_value_percent": 27}}, "host_crystal": {"space_group": "P6_3mc", "primitive_cell_Å": ["3.0779 0.0000 0.0000", "-1.5390 2.6655 0.0000", "0.0000 0.0000 10.0772"], "supercell_matrix": [[0, 4, 0], [2, -1, -1], [-5, -2, 0]], "nearest_image_Å": 12.3}, "run_times": ["a rough start in PBEsol or PBEsol+U, an HSE06 relaxation, and the couplings in HSE06 and then in the three other methods, and in PBEsol on a mesh, in VASP (160 atoms): 3,900 s on 16 vCPUs (AMD EPYC)."]}